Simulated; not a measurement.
{"formula": "Sr6YGa(BO3)6", "space_group": "R-3", "property": "surface energy and band edges", "of": {"face": "(3 -2 -1 2)", "termination": "O, with O at 0.18 Å and 2 O at 0.72 Å beneath it as cut"}, "method": {"name": "r²SCAN on a slab, with HSE06 for the band edges that are marked so", "program": "dft", "known_error": "In our tests on ten faces, ionisation energies were on average 0.4 eV off in HSE06 and 0.8 in r²SCAN, and up to 1.1 and 1.7 too low (MgO), and seven faces' affinities 0.3 and 0.4 eV off on average, and up to 0.9 and 1.2; the surface energy is untested."}, "notes": ["The band edges are the crystal's own, and leave out the face's states in the gap.", "The cut isn't flat, but goes round some atoms.", "The cut breaks 16.9 Sr–O (2.53 to 2.85 Å), 3.1 Ga–O (1.99 Å) and 1.5 Y–O (2.27 Å) bonds per nm², for the two new faces together.", "The slab is bare and stoichiometric. A learned potential (PET-OMat) chose its cut and starting positions, from which r²SCAN relaxed it, with its middle held. A reconstruction may have been missed.", "The remaining notes are on the crystal's structure and ground state.", "The gap in r²SCAN is typically 20 to 30% too narrow, by our tests."], "caution": "Some of these results are doubtful; see the notes after them.", "values": {"surface_energy_J_per_m2": 1.0, "ionisation_energy_eV": 6.45, "electron_affinity_eV": 1.03, "ionisation_energy_hse06_eV": 7.27, "electron_affinity_hse06_eV": 0.74, "gap_at_face_eV": 3.51, "filled_surface_states_above_valence_top_eV": 1.22, "empty_surface_states_below_conduction_bottom_eV": 0.69, "tensile_surface_stress_averaged_over_directions_N_per_m": -0.6, "outer_atoms_move_out_from_slab_middle_A": {"O": -0.5}}, "structure": {"cell": {"a": 12.189, "c": 9.134}, "sites": [["Sr", "18f", 0.0422, 0.4715, 0.305], ["Y", "3a", 0, 0, 0], ["Ga", "3b", 0, 0, 0.5], ["B", "18f", 0.057, 0.1919, 0.2419], ["O", "18f", 0.0071, 0.2629, 0.1913], ["O", "18f", 0.0323, 0.8714, 0.1511], ["O", "18f", 0.0433, 0.1563, 0.388]], "relaxed_in": "r²SCAN", "starting_structure": "a calculated one from the Materials Cloud three-dimensional crystals database, as copied in the data set Massive Atomic Diversity", "slab": {"atoms": 192, "thickness_A": 18.0, "surface_cell": {"a": 9.31, "b": 14.4, "gamma": 76.6}}}, "ground_state": {"method": "r²SCAN", "program": "dft", "energy_above_hull_meV_per_atom": 0, "magnetic_order": "none"}, "notes_on_the_results": {"notes": ["Relaxing moves O atoms by up to 1.2 Å, so the values are of a face that has rearranged, and may no longer end as it was cut.", "Another cut of this face gives 0.88 J/m²."]}, "run_times": {"this_property": ["The learned potential PET-OMat, first guess at the structure, which DFT may not use (32 atoms): 16 s on 4 vCPUs (AMD EPYC).", "The learned potential PET-OMat, screening and relaxations of candidate slabs, 5 runs: from 9 s (at most 128 atoms) to 23 min (at most 128 atoms, 12 faces) on 16 vCPUs, summing to 55 min.", "r²SCAN relaxation in a fixed cell, 8 runs (cell with vacuum): from 39 s (96 atoms, 6 k-points, 6 steps) to 3.4 min (256 atoms, 3 k-points, 9 steps) on 16 vCPUs (AMD EPYC), summing to 15 min.", "r²SCAN single point, 12 runs (cell with vacuum): from 17 s (64 atoms, 4 k-points) to 2.2 min (192 atoms, 6 k-points) on 16 vCPUs (AMD EPYC), summing to 12 min.", "r²SCAN single point, 3 runs (32 atoms): from 22 s (30 k-points) to 27 s (48 k-points) on 4 vCPUs (AMD EPYC), summing to 74 s.", "r²SCAN single point with band energies, 4 runs (cell with vacuum): from 62 s (96 atoms, 9 k-points, bands at 17 k-points) to 5.0 min (256 atoms, 3 k-points, bands at 11 k-points) on 16 vCPUs (AMD EPYC), summing to 15 min.", "r²SCAN single point with band energies (32 atoms, 3×3×3 k-mesh, bands at 1 k-point): 11 s on 4 vCPUs (AMD EPYC).", "HSE06 single point with band energies (32 atoms, 3×3×3 k-mesh, bands at 1 k-point): 32 s on 16 vCPUs (AMD EPYC).", "HSE06 single point, 4 runs (cell with vacuum): from 80 s (64 atoms, 4 k-points) to 4.4 min (160 atoms, 2 k-points) on 16 vCPUs (AMD EPYC), summing to 10 min.", "Together these used 29 vCPU-hours.", "These runs were for 4 cuts of its faces together."]}}